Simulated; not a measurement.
{"material": "amorphous SiO₂/largely crystalline HfO₂ with an oxide layer of 50% Ba and 50% Y", "family": "dipole layers between amorphous silica and largely crystalline hafnia", "design": {"dopant": "Y", "codopant": "Ba", "share": 50}, "added_cations_1e14_per_cm2": {"Ba": 3.63, "Y": 3.63}, "method": "Learned potentials made this structure. NEP89 quenched the two films, and PET-MAD relaxed them, and then, with every mass set to 25 u, melted the middle of the stack at 5000 K, held it at 3200 K for 4.5 ps, cooled it to 1400 K in 9 ps and then to 100 K, and relaxed it. r²SCAN at 500 eV (PAW, Γ point, dipole correction) then relaxed it for up to 12 steps, towards 0.12 eV/Å. Atoms tagged 0 stayed where the potentials put them, and those tagged 2 moved as one body. The undoped stacks' and crystalline oxides' values were calculated beforehand in the DFT code, with the same PAW files. A threshold shift is the vacuum step of a blank, which is the same stack with a layer of HfO₂, less this stack's.", "check_against_measurements": "This method missed its check: for six elements, differences between mean shifts were 0.32 V off, where 0.25 was allowed and predicting no change gives 0.44. That supports a large change's direction, and not its size. The other quantities are unchecked. No measured shift was compared for Ba. Measured with Y alone, in other stacks: −0.14 V for 0.1 nm of its oxide, and −0.22 V for 0.7 nm (Zheng et al., IEEE Transactions on Electron Devices, 2022).", "limits": "There is no silicon channel, gate metal or fixed charge, and the layer was put at the interface by hand. The potentials have no explicit long-range electrostatics. PET-MAD's energies favour large dipoles more than r²SCAN's do, so it probably exaggerates differences between layers. The slab's free faces can set its gap. The melt's height is fixed by an assumed volume for each oxide, which the added thickness mostly repeats.", "note": "This is one small glass. Its step scatters from glass to glass by 0.6 to 1.2 V, depending on the layer, so only the mean of many is a prediction. A state's shares are as the DFT code divides it among the atoms, and another division would give other shares.", "zero_of_the_shifts": "The blank only adds HfO₂ to HfO₂, which should shift nothing, yet its vacuum step lies 0.26 ± 0.05 V from that of the stack with no layer, for an unknown cause. So the zero of these shifts is unsure by about that much, and those from the blank were mostly more negative than the measured ones.", "threshold_shift_of_all_cells_V": {"mean": -1.091, "standard_error": 0.063, "cells": 128, "mean_from_the_stack_with_no_layer": -0.827}, "r2SCAN": {"vacuum_step_hafnia_less_silica_eV": 0.472, "slab_gap_eV": 3.667, "highest_filled_state_shares": {"O": 0.95, "Si": 0.0, "Hf": 0.04, "Y": 0.0, "Ba": 0.0}, "lowest_empty_state_shares": {"O": 0.68, "Si": 0.29, "Hf": 0.0, "Y": 0.01, "Ba": 0.02}, "threshold_shift_V": -1.889, "largest_force_left_eV_per_angstrom": 0.115, "dopants": {"Ba": {"effective_coordination_number": 5.12, "oxygen_bond_angstrom": 2.665, "share_of_its_oxygens_on_Si": 0.47, "share_of_its_oxygens_on_Hf": 0.59}, "Y": {"effective_coordination_number": 5.21, "oxygen_bond_angstrom": 2.247, "share_of_its_oxygens_on_Si": 0.61, "share_of_its_oxygens_on_Hf": 0.39}}, "Si_O_Si_bridges": 42, "oxygens_on_one_Si": 12, "O_O_bonds": 0}, "structure_from_the_learned_potentials": {"cell_angstrom": [10.5, 10.5, 30.0], "elements": "O O O O O O Si O O O O O Si Si O O Si O O Si O O Si Si O O O Si O Si Si O O O O O Si O O O Si O O Si Si Si O Si Si Si Si Si O O Si Si O O O O O Si O O Si O O O O O O O Hf O Hf Hf O Hf Hf Hf O Hf O O O O O O O Hf Hf O Hf Hf O O O O Hf O O O Hf O O O O Hf O O O O O Hf O O O Hf Hf Hf O Hf O O O Hf Hf O O O O O O O O O O Hf Hf O O O Hf O O Y Ba O O O O O Ba Ba Y O Y Y O O Ba O", "tags": "110111010000111101000011111101010110011010100010111110011111100110000001211121212222122121212111212211212112111221112111122221221122122221211122111111111111111111", "positions_angstrom": [[8.972, 2.278, 12.119], [3.864, 9.865, 10.636], [5.738, 10.232, 6.541], [6.545, 6.742, 14.238], [2.65, 3.727, 11.976], [6.711, 0.894, 12.201], [6.43, 6.566, 7.769], [1.067, 5.884, 12.081], [1.25, 0.537, 7.654], [0.655, 1.933, 5.534], [3.642, 8.702, 6.979], [6.142, 5.999, 9.291], [5.668, 2.795, 14.561], [5.879, 5.966, 10.873], [10.064, 1.381, 9.309], [5.153, 9.454, 13.317], [0.728, 7.141, 8.17], [2.161, 1.56, 9.8], [9.621, 7.134, 5.624], [8.644, 1.46, 8.508], [10.139, 5.967, 7.928], [3.02, 0.403, 5.861], [4.221, 3.375, 11.753], [9.244, 9.174, 17.221], [8.293, 8.146, 12.787], [10.304, 9.518, 18.447], [0.195, 8.429, 11.912], [2.01, 4.851, 13.01], [0.461, 9.756, 5.428], [7.762, 6.622, 13.158], [0.999, 1.764, 8.691], [4.955, 4.655, 11.077], [2.16, 6.698, 7.518], [0.978, 7.264, 9.754], [7.548, 10.295, 14.497], [4.944, 6.432, 7.055], [1.363, 0.512, 6.038], [7.737, 1.948, 9.827], [8.746, 10.241, 11.158], [7.773, 0.113, 8.282], [3.644, 0.849, 9.919], [8.379, 9.39, 6.112], [9.866, 9.874, 15.884], [7.14, 9.61, 7.169], [4.124, 10.233, 6.918], [3.674, 7.267, 7.69], [4.83, 3.255, 13.252], [10.28, 2.947, 6.518], [1.193, 7.305, 11.339], [9.355, 9.261, 12.283], [3.946, 8.232, 10.68], [8.056, 1.263, 11.304], [0.979, 4.132, 14.047], [0.056, 8.493, 7.575], [9.87, 8.713, 6.122], [6.213, 0.113, 13.556], [5.157, 7.384, 11.426], [2.696, 7.871, 11.662], [4.384, 2.008, 10.826], [7.906, 9.955, 17.714], [8.912, 7.692, 16.782], [9.252, 5.818, 6.571], [8.962, 2.128, 7.056], [7.212, 5.918, 11.774], [9.073, 0.296, 14.784], [9.746, 4.379, 5.928], [3.961, 7.389, 9.285], [6.796, 8.162, 7.832], [7.65, 5.815, 6.977], [4.055, 0.388, 8.412], [0.745, 3.134, 7.834], [5.421, 1.167, 14.538], [5.218, 6.682, 23.041], [3.436, 4.4, 18.944], [3.49, 7.564, 17.108], [8.815, 5.572, 19.046], [5.217, 2.798, 24.515], [6.934, 8.178, 20.476], [3.467, 4.094, 24.145], [1.797, 0.456, 18.68], [1.718, 2.798, 24.517], [6.968, 9.345, 24.142], [10.468, 0.315, 22.756], [6.967, 2.844, 22.56], [2.645, 8.118, 15.303], [5.22, 8.05, 24.512], [5.217, 10.49, 24.567], [4.928, 6.002, 17.218], [3.465, 2.843, 22.56], [1.694, 5.663, 19.284], [3.467, 9.344, 24.142], [2.012, 6.093, 17.221], [6.965, 4.094, 24.145], [0.072, 3.066, 20.439], [8.71, 6.898, 20.885], [0.111, 4.386, 18.792], [3.467, 0.316, 22.753], [3.128, 9.283, 18.261], [8.715, 6.68, 23.043], [10.471, 8.094, 22.556], [1.655, 6.996, 20.916], [8.677, 1.667, 20.946], [10.468, 9.342, 24.144], [1.716, 1.688, 20.881], [3.468, 5.566, 22.756], [7.182, 3.338, 14.569], [5.26, 1.705, 20.903], [1.717, 6.68, 23.04], [10.488, 1.604, 18.933], [5.167, 8.344, 16.173], [5.319, 9.323, 20.029], [8.718, 8.049, 24.514], [8.717, 10.491, 24.572], [6.855, 2.985, 20.445], [3.359, 1.682, 18.84], [3.492, 6.955, 19.171], [10.468, 2.842, 22.563], [8.811, 0.559, 19.27], [10.465, 8.282, 20.42], [3.484, 2.92, 20.455], [8.408, 5.117, 17.029], [5.218, 1.431, 23.042], [3.468, 8.093, 22.558], [1.717, 5.24, 24.568], [5.217, 5.24, 24.569], [5.152, 5.574, 19.279], [1.717, 1.43, 23.044], [8.719, 2.799, 24.517], [7.005, 6.935, 18.862], [8.706, 4.138, 20.46], [8.714, 5.24, 24.571], [6.966, 5.566, 22.755], [6.722, 4.314, 18.795], [6.971, 8.095, 22.557], [1.717, 8.048, 24.511], [6.97, 0.318, 22.754], [1.718, 10.489, 24.57], [3.477, 8.51, 20.402], [10.466, 4.094, 24.146], [1.666, 9.504, 20.35], [5.299, 6.902, 20.936], [10.447, 6.879, 19.002], [8.719, 1.431, 23.046], [10.465, 5.566, 22.757], [1.928, 0.917, 16.754], [7.366, 3.288, 16.923], [2.09, 10.472, 14.584], [1.727, 4.215, 20.754], [7.322, 1.828, 18.681], [8.946, 5.73, 13.75], [8.625, 9.43, 20.46], [9.925, 10.269, 13.462], [5.286, 0.217, 17.651], [0.357, 6.658, 15.375], [4.452, 7.533, 13.994], [5.191, 4.188, 20.769], [6.836, 6.912, 16.52], [9.274, 3.525, 13.741], [3.135, 5.707, 13.766], [5.212, 3.125, 16.09], [2.721, 3.555, 16.604], [9.283, 1.821, 15.204]]}, "structure_after_r2SCAN": {"cell_angstrom": [10.5, 10.5, 30.0], "elements": "O O O O O O Si O O O O O Si Si O O Si O O Si O O Si Si O O O Si O Si Si O O O O O Si O O O Si O O Si Si Si O Si Si Si Si Si O O Si Si O O O O O Si O O Si O O O O O O O Hf O Hf Hf O Hf Hf Hf O Hf O O O O O O O Hf Hf O Hf Hf O O O O Hf O O O Hf O O O O Hf O O O O O Hf O O O Hf Hf Hf O Hf O O O Hf Hf O O O O O O O O O O Hf Hf O O O Hf O O Y Ba O O O O O Ba Ba Y O Y Y O O Ba O", "tags": "110111010000111101000011111101010110011010100010111110011111100110000001211121212222122121212111212211212112111221112111122221221122122221211122111111111111111111", "positions_angstrom": [[8.924, 2.296, 12.04], [3.831, 9.859, 10.611], [5.738, 10.232, 6.541], [6.487, 6.817, 14.133], [2.557, 3.779, 11.858], [6.645, 0.913, 12.1], [6.43, 6.566, 7.769], [0.989, 5.924, 12.039], [1.25, 0.537, 7.654], [0.655, 1.933, 5.534], [3.642, 8.702, 6.979], [6.142, 5.999, 9.291], [5.592, 2.808, 14.476], [5.835, 5.945, 10.861], [10.062, 1.374, 9.296], [5.06, 9.48, 13.171], [0.728, 7.141, 8.17], [2.144, 1.539, 9.795], [9.621, 7.134, 5.624], [8.644, 1.46, 8.508], [10.139, 5.967, 7.928], [3.02, 0.403, 5.861], [4.128, 3.394, 11.703], [9.151, 9.245, 17.054], [8.237, 8.15, 12.615], [10.196, 9.57, 18.286], [0.168, 8.498, 11.833], [1.935, 4.871, 12.944], [0.461, 9.756, 5.428], [7.708, 6.652, 13.081], [0.999, 1.764, 8.691], [4.901, 4.645, 11.027], [2.16, 6.698, 7.518], [0.98, 7.29, 9.734], [7.473, 10.246, 14.352], [4.944, 6.432, 7.055], [1.363, 0.512, 6.038], [7.709, 1.996, 9.762], [8.674, 10.264, 11.034], [7.773, 0.113, 8.282], [3.631, 0.841, 9.915], [8.379, 9.39, 6.112], [9.823, 9.907, 15.714], [7.14, 9.61, 7.169], [4.124, 10.233, 6.918], [3.674, 7.267, 7.69], [4.665, 3.241, 13.217], [10.28, 2.947, 6.518], [1.159, 7.346, 11.323], [9.29, 9.29, 12.164], [3.933, 8.231, 10.684], [7.999, 1.285, 11.24], [0.907, 4.129, 13.96], [0.056, 8.493, 7.575], [9.87, 8.713, 6.122], [6.135, 0.114, 13.445], [5.129, 7.36, 11.413], [2.67, 7.881, 11.65], [4.342, 2.022, 10.793], [7.82, 10.068, 17.479], [8.803, 7.768, 16.62], [9.252, 5.818, 6.571], [8.962, 2.128, 7.056], [7.175, 5.867, 11.733], [8.971, 0.314, 14.649], [9.746, 4.379, 5.928], [3.961, 7.389, 9.285], [6.796, 8.162, 7.832], [7.65, 5.815, 6.977], [4.055, 0.388, 8.412], [0.745, 3.134, 7.834], [5.4, 1.178, 14.446], [5.107, 6.728, 22.877], [3.335, 4.451, 18.799], [3.381, 7.612, 16.977], [8.705, 5.625, 18.928], [5.106, 2.844, 24.35], [6.817, 8.236, 20.322], [3.356, 4.14, 23.98], [1.695, 0.52, 18.552], [1.607, 2.845, 24.353], [6.858, 9.392, 23.978], [10.357, 0.362, 22.592], [6.856, 2.891, 22.396], [2.526, 8.155, 15.174], [5.109, 8.097, 24.348], [5.106, 10.537, 24.402], [4.829, 6.057, 17.07], [3.355, 2.89, 22.396], [1.589, 5.705, 19.144], [3.357, 9.391, 23.978], [1.93, 6.115, 17.085], [6.854, 4.141, 23.98], [-0.04, 3.107, 20.283], [8.596, 6.945, 20.713], [-0.009, 4.434, 18.65], [3.357, 0.363, 22.589], [3.012, 9.332, 18.104], [8.605, 6.727, 22.878], [10.36, 8.141, 22.392], [1.55, 7.047, 20.752], [8.573, 1.709, 20.777], [10.357, 9.388, 23.979], [1.61, 1.729, 20.701], [3.358, 5.613, 22.591], [7.075, 3.418, 14.418], [5.153, 1.755, 20.728], [1.606, 6.727, 22.876], [10.374, 1.652, 18.766], [5.046, 8.394, 16.021], [5.208, 9.368, 19.851], [8.607, 8.096, 24.349], [8.606, 10.538, 24.407], [6.748, 3.037, 20.294], [3.256, 1.748, 18.673], [3.384, 7.003, 19.023], [10.358, 2.888, 22.398], [8.696, 0.618, 19.099], [10.355, 8.332, 20.259], [3.382, 2.97, 20.295], [8.317, 5.189, 16.879], [5.108, 1.478, 22.878], [3.358, 8.14, 22.394], [1.606, 5.286, 24.404], [5.106, 5.287, 24.405], [5.046, 5.63, 19.133], [1.606, 1.477, 22.88], [8.608, 2.846, 24.353], [6.897, 7.009, 18.703], [8.602, 4.186, 20.328], [8.603, 5.287, 24.406], [6.855, 5.613, 22.591], [6.648, 4.394, 18.662], [6.86, 8.142, 22.393], [1.606, 8.095, 24.347], [6.859, 0.365, 22.59], [1.608, 10.536, 24.406], [3.367, 8.556, 20.255], [10.356, 4.141, 23.982], [1.551, 9.547, 20.188], [5.187, 6.958, 20.774], [10.341, 6.935, 18.836], [8.609, 1.478, 22.881], [10.354, 5.613, 22.592], [1.814, 0.957, 16.617], [7.293, 3.355, 16.806], [1.936, 10.508, 14.464], [1.615, 4.259, 20.602], [7.213, 1.895, 18.527], [8.899, 5.776, 13.671], [8.5, 9.473, 20.266], [9.828, 10.33, 13.318], [5.162, 0.288, 17.489], [0.251, 6.672, 15.328], [4.362, 7.575, 13.938], [5.088, 4.245, 20.615], [6.746, 6.979, 16.406], [9.189, 3.57, 13.653], [3.076, 5.71, 13.684], [5.149, 3.113, 16.009], [2.648, 3.581, 16.473], [9.122, 1.842, 15.075]]}, "run_times": ["melt and quench of 2 cells with the learned potential PET-MAD, 64 runs (162 atoms): 2,029 to 4,530 s each on 4 vCPUs (AMD EPYC, Intel Xeon).", "r²SCAN relaxation, 128 runs (162 atoms): 105 to 1,453 s each on 16 vCPUs (AMD EPYC, Intel Xeon).", "HSE06 single point, 4 runs (162 atoms): 361 to 460 s each on 16 vCPUs (AMD EPYC)."]}